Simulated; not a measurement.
{"material": "A free film of polar orthorhombic (Pca2₁) Hf0.5Zr0.5O2 with (010) faces, 8 layers of cations thick, at its crystal's own lattice, with 2 × (O replaced by 2 F) on each face of the cell", "series": ["A free film of polar orthorhombic (Pca2₁) Hf0.5Zr0.5O2 with (010) faces, 8 layers of cations thick, at its crystal's own lattice, with both faces ended alike. What changes is the ending.", "A free film of polar orthorhombic (Pca2₁) Hf0.5Zr0.5O2 with (010) faces, at its crystal's own lattice, with 2 × (O replaced by 2 F) on each face of the cell. What changes is the thickness.", "A free film of a compound in the phase polar orthorhombic (Pca2₁) with (010) faces, 8 layers of cations thick, at its crystal's own lattice, with 2 × (O replaced by 2 F) on each face of the cell. What changes is the compound.", "A free film of Hf0.5Zr0.5O2 with faces that come from the fluorite cube's {100}, 8 layers of cations thick, at its crystal's own lattice, with 2 × (O replaced by 2 F) on each face of the cell. What changes is the phase and its face."], "method": "Plane-wave PAW DFT in VASP 6.6.1, with static nuclei and a 600 eV cutoff, on a neutral periodic film of Hf8Zr8O28F8 with 14 Å of vacuum and a dipole correction. It was cut from the crystal's r²SCAN+rVV10 structure (indexed on a cell of 5.248, 5.039 and 5.061 Å at 90.0°, 90.2° and 90.0°), with a face of 5.061 × 5.248 Å at 90.2°. Hf and Zr fill alternate planes, which cross the film. Energies are on a 2×2 k-mesh that is shifted off Γ. Levels are on a 2×2 one with Γ, which can miss a band's edge, and so are HSE06's energies, as differences from r²SCAN+rVV10's. One-shot HSE06 is HSE06's energy and levels on r²SCAN+rVV10's orbitals, without self-consistency. There is no vibrational energy, substrate or electrode. The learned potential PET-MAD, with an electrostatic term of ours, relaxed 519 arrangements of a face on 1 cut of the crystal, with the inside held, and then 21 whole films. It also relaxed 18 starts made from the forms that like films take at another thickness or strain, in a smaller cell or in a like compound, or from its own with Hf and Zr exchanged. This film comes from such a start. With steps from PET-MAD, r²SCAN+rVV10 relaxed 2 structures, and this is the lowest that keeps the phase. The others ended +0.82 eV from it. No larger cell was searched, and no other phase unless this film or a like one fell into it. Every atom was free, with no symmetry. The other functionals' values are single points on that structure and on its crystal's. By our own marks, a film keeps its phase if at most a twentieth of its middle layers' bonds break, as few are new, and as vectors they lie within 0.35 Å of the crystal's on average. A bond that moves by over 1.2 Å counts as broken.", "known_errors": ["We have no measured energy for this sort of ending.", "The crystals' ionisation energies in HSE06, one-shot or self-consistent, against 9 from photoemission on oxides and GaN: 7% off on average (our mark is 10%), and 3 are too large in size; the changes between them are 71% off (mark 50%), and 24 of 27 go the right way. This missed our marks.", "A search with twice the effort, from another seed, found a lower form, by over 0.02 J/m², in 3 of 34 films with an ending or moved ions that keep their phase. The largest gain was 0.09 J/m², or 8% of their mean surface energy.", "The records give the forms so found, but a film with no such start may have missed as much.", "In PBEsol, Quantum ESPRESSO's energies for each area differ from VASP's by 1.1% on average, in 82 of our bare films.", "On average over the 306 of our bare Hf0.5Zr0.5O2 films that had both, one-shot HSE06 differs from self-consistent HSE06 by 0.2% in the energy for each area, +0.05 eV (+0.6%) in the ionisation energy and +0.13 eV (+2.4%) in the gap."], "doubts": ["Some of these results are doubtful; see the notes after them."], "thickness_at_the_crystal's_density_nm": 2.02, "r²SCAN+rVV10_phase": "Of the 72 bonds that its middle has as cut, it has broken 0, and it has made 0 new. As vectors they lie 0.01 Å from the crystal's. The coordination there is 6.8. So it keeps its phase.", "energies": {"about": "The film's energy over that of its crystal and the gases, for the area of its two faces, so it's their mean. The cell takes up 8 HF and gives off 4 H2O, as free molecules at 0 K.", "surface_energy_J_per_m2": {"r²SCAN+rVV10": -1.316, "r²SCAN": -1.463, "PBEsol": -1.212, "LDA": -1.369, "one-shot HSE06": -1.313, "HSE06": -1.317}, "the_compound's_usual_phase": "monoclinic (P2₁/c)", "the_film's_energy_over_that_phase's_crystal_and_the_gases_meV_per_cation": {"r²SCAN+rVV10": -234.1, "r²SCAN": -248.7, "PBEsol": -195.9, "LDA": -240.4, "one-shot HSE06": -206.1, "HSE06": -206.4}, "its_own_crystal's_part_of_that_meV_per_cation": {"r²SCAN+rVV10": 38.7, "r²SCAN": 54.6, "PBEsol": 55.2, "LDA": 43.3, "one-shot HSE06": 66.1, "HSE06": 66.5}, "coverage": "7.53 × (O replaced by 2 F) per nm²", "energy_of_the_change_from_the_bare_film_eV": {"for": "each (O replaced by 2 F)", "r²SCAN+rVV10": -2.917, "r²SCAN": -2.839, "PBEsol": -2.501, "LDA": -2.812, "one-shot HSE06": -2.608, "HSE06": -2.608, "methods_agree_on_the_sign": "yes"}}, "r²SCAN+rVV10_stress": {"about": "The film's stress beyond its crystal's, as the mean of its two faces. It's positive where a face would shrink, and x is along the cell's first axis.", "surface_stress_N_per_m": {"xx": 1.04, "yy": 0.15, "xy": -0.04}}, "r²SCAN+rVV10_polarisation": {"cations'_mean_shift_against_the_anions_along_x_y_and_the_normal_A": {"in_the_crystal": [-0.288, 0.015, 0.0], "in_the_film's_middle": [-0.285, 0.015, 0.0]}, "about_that_shift": "The film's is the crystal's, plus the mean change in each middle cation's offset from the centre of the 8 anions that are its nearest in the unstrained crystal.", "that_shift_in_the_middle_along_the_crystal's_as_percent_of_it": 99}, "levels_eV": {"the_top's_vacuum_over_the_bottom's": {"r²SCAN+rVV10": -0.01, "r²SCAN": -0.01, "PBEsol": -0.01, "LDA": -0.01, "HSE06": -0.01}, "about_the_edges": "Against the vacuum beside each face. The film's own edges are its last filled and first empty levels, wherever in the film they lie. The crystal's edges are those of the bulk, placed by the mean potential at the middle layers' cations, so they leave out surface states and confinement.", "the_film's_own_edges": {"r²SCAN+rVV10": {"top": {"ionisation_energy": 8.06, "electron_affinity": 3.47}, "bottom": {"ionisation_energy": 8.07, "electron_affinity": 3.48}, "gap": 4.59}, "one-shot HSE06": {"top": {"ionisation_energy": 8.82, "electron_affinity": 2.99}, "bottom": {"ionisation_energy": 8.83, "electron_affinity": 3.0}, "gap": 5.83}, "HSE06": {"top": {"ionisation_energy": 8.87, "electron_affinity": 3.13}, "bottom": {"ionisation_energy": 8.87, "electron_affinity": 3.13}, "gap": 5.74}}, "the_crystal's_edges": {"r²SCAN+rVV10": {"top": {"ionisation_energy": 8.06, "electron_affinity": 3.48}, "bottom": {"ionisation_energy": 8.06, "electron_affinity": 3.49}, "gap": 4.57}, "one-shot HSE06": {"top": {"ionisation_energy": 8.81, "electron_affinity": 3.01}, "bottom": {"ionisation_energy": 8.82, "electron_affinity": 3.02}, "gap": 5.8}, "HSE06": {"top": {"ionisation_energy": 8.85, "electron_affinity": 3.14}, "bottom": {"ionisation_energy": 8.86, "electron_affinity": 3.15}, "gap": 5.71}}, "change_in_the_crystal's_ionisation_energy_from_the_bare_film_as_the_faces'_mean": {"r²SCAN+rVV10": 0.38, "one-shot HSE06": 0.38, "HSE06": 0.43, "methods_agree_on_the_sign": "yes"}}, "r²SCAN+rVV10_structure": {"about": "Coordinations are Hoppe's effective ones, with their weighted bond lengths. An anion's charge is Bader's, with its hydrogens'. A face's anions are those down to 1.2 Å under its outer layer of cations.", "space_group_within_0.05_A": "P1", "its_cut_leaves_two_like_faces": true, "the_crystal": {"coordination": 6.8, "bond_A": 2.139, "bader_charge_e": 2.67, "anions": ["4 O on 3 cations at 2.11 Å, -1.33 e", "4 O on 4 cations at 2.18 Å, -1.34 e"]}, "layers_of_cations_from_the_top": {"coordination": [6.9, 6.8, 6.8, 6.8, 6.8, 6.8, 6.8, 6.9], "bond_A": [2.099, 2.143, 2.139, 2.139, 2.138, 2.139, 2.142, 2.099], "bader_charge_e": [2.78, 2.68, 2.67, 2.67, 2.67, 2.67, 2.68, 2.78]}, "spacings_between_them_A": [2.69, 2.354, 2.694, 2.345, 2.694, 2.354, 2.691], "their_changes_from_the_crystal's_percent": [-0.2, 0.4, 0.0, 0.1, 0.0, 0.5, -0.2], "each_face's_anions_and_any_foreign_ones_inside": {"top": ["4 F on 2 cations at 2.11 Å, -0.74 e", "2 O on 3 cations at 2.10 Å, -1.32 e"], "bottom": ["4 F on 2 cations at 2.11 Å, -0.74 e", "2 O on 3 cations at 2.10 Å, -1.32 e"]}, "cell_A": [[5.061, 0.0, 0.0], [-0.019, 5.248, 0.0], [0.0, 0.0, 34.2]], "fractional_positions": {"F": "0.4509 0.3026 0.7957; 0.9534 0.2001 0.7956; 0.0120 0.7318 0.7838; 0.5080 0.7778 0.7833; 0.5133 0.2766 0.2167; 0.0173 0.2299 0.2161; 0.9581 0.6984 0.2044; 0.4557 0.8012 0.2043", "Hf": "0.2398 0.0371 0.7606; 0.2439 0.5344 0.6817; 0.2448 0.0352 0.6132; 0.2450 0.5351 0.5341; 0.2456 0.0350 0.4659; 0.2476 0.5342 0.3867; 0.2476 0.0331 0.3183; 0.2445 0.5355 0.2394", "Zr": "0.7409 0.4702 0.7605; 0.7442 0.9745 0.6821; 0.7454 0.4729 0.6129; 0.7454 0.9722 0.5345; 0.7461 0.4718 0.4656; 0.7482 0.9721 0.3872; 0.7480 0.4731 0.3179; 0.7457 0.9688 0.2395", "O": "0.5923 0.1393 0.7310; 0.0944 0.3610 0.7305; 0.1100 0.8676 0.7109; 0.6074 0.6308 0.7105; 0.9967 0.2360 0.6529; 0.4931 0.2723 0.6529; 0.4943 0.7719 0.6420; 0.9979 0.7359 0.6418; 0.6061 0.1305 0.5846; 0.1084 0.3660 0.5837; 0.1083 0.8657 0.5637; 0.6057 0.6308 0.5629; 0.4944 0.2700 0.5058; 0.9979 0.2367 0.5057; 0.9979 0.7367 0.4943; 0.4945 0.7699 0.4942; 0.6070 0.1302 0.4372; 0.1095 0.3653 0.4363; 0.1106 0.8651 0.4163; 0.6082 0.6300 0.4155; 0.0012 0.2346 0.3582; 0.4975 0.2710 0.3580; 0.4963 0.7712 0.3471; 0.9998 0.7349 0.3471; 0.6115 0.1293 0.2896; 0.1140 0.3663 0.2891; 0.0991 0.8596 0.2695; 0.5968 0.6379 0.2689"}}, "notes_on_the_results": {"doubts": ["It lies on another cut of the crystal than the one that breaks the fewest bonds, on which it ended higher or left its phase. Like films may lie on either cut, and a difference between them can be mainly due to that.", "The bare film that its change counts from lies on another cut of the crystal, so that change includes rearranging the film from one cut to the other.", "The bare film that its change counts from is only metastable, 0.12 J/m² over one that has left the phase, in r²SCAN+rVV10."]}, "run_times": ["a crystal's r²SCAN+rVV10 relaxation in VASP, with steps from PET-MAD, 2 runs (12 atoms): 255 to 281 s each on 16 vCPUs (AMD EPYC, Intel Xeon).", "a search of the faces with the learned potential PET-MAD, 5 runs (48 to 52 atoms): 128 to 225 s each on 16 vCPUs (AMD EPYC, Intel Xeon).", "a film's r²SCAN+rVV10 relaxation in VASP, with steps from PET-MAD, 5 runs (48 to 52 atoms): 415 to 1,239 s each on 16 vCPUs (AMD EPYC).", "relaxations with the learned potential PET-MAD, 10 runs (48 to 52 atoms): 28 to 80 s each on 8 vCPUs (AMD EPYC, Intel Xeon).", "a film's single points in VASP, in r²SCAN+rVV10, r²SCAN, PBEsol and the LDA, with Bader's charges by critic2, 2 runs (48 to 52 atoms): 763 to 814 s each on 16 vCPUs (Intel Xeon).", "a film's one-shot HSE06 single point in VASP, after one in r²SCAN+rVV10, 2 runs (48 to 52 atoms): 513 to 1,298 s each on 16 vCPUs (AMD EPYC, Intel Xeon).", "a film's HSE06 single point in VASP, after one in r²SCAN+rVV10, 2 runs (48 to 52 atoms): 3,939 to 4,561 s each on 32 vCPUs (AMD EPYC, Intel Xeon).", "a crystal's single points in VASP, in r²SCAN+rVV10, r²SCAN, PBEsol and the LDA, with Bader's charges by critic2 (12 atoms): 218 s on 8 vCPUs (AMD EPYC).", "a crystal's one-shot HSE06 single point in VASP, after one in r²SCAN+rVV10, 3 runs (12 atoms): 122 to 210 s each on 8 vCPUs (AMD EPYC).", "a crystal's HSE06 single point in VASP, after one in r²SCAN+rVV10 (12 atoms): 890 s on 16 vCPUs (AMD EPYC).", "a crystal's single points in VASP, in r²SCAN+rVV10, r²SCAN, PBEsol and the LDA, with Bader's charges by critic2, 2 runs (12 atoms): 169 to 322 s each on 16 vCPUs (AMD EPYC).", "a crystal's HSE06 single point in VASP, after one in r²SCAN+rVV10, 2 runs (12 atoms): 929 to 1,161 s each on 32 vCPUs (AMD EPYC).", "a molecule's r²SCAN+rVV10 relaxation in VASP, and its single points in the other functionals, 2 runs (2 to 3 atoms): 457 to 496 s each on 16 vCPUs (AMD EPYC)."]}